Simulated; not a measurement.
{"material": "amorphous Al₆₅Ca₁₉Si₁₆ oxynitride with 38% N", "nominal_atomic_percent": {"Al": 28.92, "Ca": 8.45, "N": 21.1, "O": 34.42, "Si": 7.12}, "how_its_cells_were_made": "The learned potential PET-MAD-S 1.6 cooled 6 melts of about 100 atoms (starting temperature 3500 to 4000 K) at 76 to 88 K/ps, with its pressure corrected to DFT's, to 45% of their starting temperature, and then to 300 K in a few ps. VASP, in r²SCAN+rVV10 without spin, then relaxed each glass's atoms and volume at 0 K. Springs kept the hot anions from pairing. So fast a quench leaves more disorder than a real glass has, and the composition may really crystallise or unmix.", "cell": "Number 3 of 6. One cell's values scatter about the glass's.", "atoms_in_the_cell": {"Al": 29, "Ca": 8, "N": 21, "O": 34, "Si": 7}, "structure": {"method": "A learned potential's quench, last relaxed in r²SCAN+rVV10 by our DFT code.", "cubic_cell_side_angstrom": 10.579, "positions_angstrom": {"Al": [[1.6, 5.69, 3.36], [3.02, 1.97, 5.38], [7.74, 5.98, 6.21], [3.21, 3.85, 1.67], [9.77, 1.45, 0.87], [5.43, 4.99, 10.01], [5.03, 1.29, 2.77], [4.35, 3.57, 7.71], [0.55, 7.21, 0.94], [2.0, 8.65, 2.99], [5.93, 5.26, 3.04], [3.33, 6.89, 0.77], [6.33, 0.28, 6.19], [7.38, 3.19, 1.22], [9.5, 7.52, 7.92], [4.63, 6.53, 7.08], [10.56, 1.43, 4.03], [2.53, 7.32, 5.7], [9.8, 9.68, 2.58], [1.03, 0.86, 6.55], [6.87, 0.1, 1.16], [3.93, 4.55, 4.83], [6.17, 7.39, 0.81], [3.76, 0.69, 8.3], [7.76, 1.32, 3.7], [4.24, 9.72, 0.63], [1.92, 3.04, 9.33], [3.74, 10.07, 5.25], [4.91, 2.15, 10.53]], "Ca": [[1.08, 4.24, 6.5], [1.87, 8.91, 8.61], [6.56, 8.64, 3.77], [2.05, 0.97, 1.11], [8.44, 4.64, 9.42], [7.16, 1.48, 8.73], [6.45, 8.78, 8.3], [8.88, 4.53, 3.69]], "N": [[9.89, 8.41, 6.36], [1.0, 6.42, 5.05], [1.72, 4.66, 8.62], [10.03, 8.63, 1.04], [10.51, 0.0, 7.89], [5.72, 4.38, 4.56], [9.29, 3.24, 0.92], [4.61, 8.01, 0.17], [10.49, 5.66, 0.05], [2.83, 0.42, 6.61], [4.0, 2.23, 1.54], [8.52, 0.28, 0.14], [3.36, 3.5, 6.19], [3.69, 2.42, 9.07], [6.59, 1.69, 5.06], [6.31, 3.35, 10.25], [0.1, 0.71, 2.36], [2.98, 4.53, 3.32], [7.82, 10.26, 6.98], [1.98, 7.04, 2.15], [6.84, 1.7, 2.16]], "O": [[7.25, 4.63, 2.18], [0.12, 8.56, 3.7], [5.87, 6.91, 2.53], [8.64, 8.42, 9.17], [9.1, 2.51, 8.53], [8.71, 6.02, 7.65], [10.26, 0.28, 5.41], [6.71, 6.16, 10.25], [7.93, 4.26, 5.79], [8.23, 10.14, 3.32], [3.84, 0.97, 4.16], [1.02, 2.27, 7.77], [3.84, 6.17, 5.52], [6.01, 3.18, 7.18], [1.27, 2.1, 5.05], [9.13, 2.38, 3.99], [0.52, 7.08, 8.32], [1.97, 7.11, 10.2], [5.38, 0.31, 7.73], [0.2, 4.86, 2.6], [3.33, 7.8, 7.25], [5.59, 0.44, 10.45], [2.8, 9.66, 1.83], [5.39, 9.59, 5.37], [1.59, 3.56, 0.74], [3.16, 10.36, 9.75], [4.69, 5.25, 8.35], [8.74, 6.69, 4.74], [5.39, 10.13, 2.21], [4.04, 5.18, 0.66], [2.74, 8.75, 4.61], [7.29, 8.79, 0.81], [0.52, 1.6, 10.09], [6.31, 6.94, 6.71]], "Si": [[6.56, 3.31, 5.62], [1.07, 5.95, 9.35], [0.05, 4.27, 1.06], [9.42, 10.03, 6.64], [10.21, 7.51, 4.97], [10.34, 1.52, 8.62], [8.77, 9.16, 0.05]]}}, "density": {"method": "The volume that VASP's r²SCAN+rVV10 gave after the learned potential's quench.", "known_error": "It was 4% from the measured density (root mean square) in 45 oxide glasses and dense films.", "g_per_cm3": 3.0}, "thermal_conductivity": {"method": "Calculated by the harmonic theory of Allen and Feldman, in r²SCAN+rVV10 without spin, by our plane-wave PAW DFT code. That relaxed the cell's atoms again at its volume, to 0.003 eV/Å, and found its force constants by perturbation theory, at 500 eV and Γ. They were interpolated to 4×4×4 wavevectors, with the long-ranged forces of the Born charges. A mode's diffusivity sums its couplings to the others by the heat flux, and we gave that sum's delta function a Gaussian's standard deviation of 1.5 meV, which is four spacings of the lower half of the modes. The modes have Bose–Einstein statistics, and the structure is frozen at every temperature. Anharmonicity, the long free paths of sound waves, any electrons' heat and a film's interfaces are left out.", "known_error": "It usually reads low, and it failed its check on films. For about 55 bulk oxide glasses at room temperature, it gave a median 0.8 of the measured value, and 0.65 to 1.1 for eight in ten. About a quarter of those were measured as diffusivities, which we multiplied by our own heat capacities. For 19 oxide and nitride films the median was 0.8 too, but that range was 0.5 to 1.6, and it predicted the changes between one laboratory's films no better than assuming none. In–Zn and In–Ga–Zn oxides read 0.45 to 0.75, and no oxide of Hf or Zr could be checked. Other temperatures are nearly unchecked, and the cold values can be much lower still, as Si₃N₄'s was at 100 K.", "at_300_k_w_per_m_k": 1.25, "along_x_y_and_z_at_300_k_w_per_m_k": [1.32, 1.25, 1.18], "by_temperature_w_per_m_k": {"100 K": 0.529, "150 K": 0.808, "200 K": 1.01, "250 K": 1.15, "300 K": 1.25, "400 K": 1.38, "500 K": 1.46, "600 K": 1.5}}, "dielectric_response": {"method": "Perturbation theory in r²SCAN+rVV10 by our DFT code, on a shifted 2×2×2 mesh, with the ions' part from the harmonic modes at Γ. One soft mode can dominate that part in a cell.", "known_error": "These weren't themselves checked against measurements. In 356 oxide cells both constants were a median 2% above those of a method in VASP, whose static constant erred by about 25% against measured oxides. That one was 1.6 to 1.8 times too high for five of nine films with much La or Zr, and only 0.4 to 0.6 of the four highest measured constants, those of Nb₂O₅, SrTa₂O₆, LaLuO₃ and a bismuth borate.", "electronic_dielectric_constant": 3.35, "static_dielectric_constant": 9.65, "mean_born_charges_e": {"Al": 2.61, "Ca": 2.41, "N": -2.29, "O": -2.0, "Si": 3.05}}, "run_times": ["r²SCAN+rVV10 relaxation, perturbation theory with a field and Allen–Feldman sums in our DFT code (99 atoms): 367 s on 16 vCPUs (AMD EPYC)."]}